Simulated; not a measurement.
{"conductor": "RhAl (CsCl type)", "boundary": "Σ3 (441)/(225)[1-10] asymmetric tilt boundary", "disorientation_deg": 60.0, "series": ["The resistance of grain boundaries in RhAl (CsCl type): the misorientation of the (111) twin, on other planes through [1-10]", "The resistance of the Σ3 (441)/(225)[1-10] asymmetric tilt boundary in cubic conductors"], "method": "Landauer transmission at zero bias between two semi-infinite perfect crystals, from plane-wave PAW DFT in our DFT code, in r²SCAN, PBEsol and LAK (the meta-GGA of Lebeda, Aschebrock and Kümmel), all on one structure. The junction's potential comes from a slab of 190 atoms, with about 15 Å or more of each crystal, k-points that span 57 Å or more, Fermi–Dirac occupations at 300 K and no search for lower electronic states. Each crystal's potential comes from a bulk run of its own. The plane waves fade out smoothly around 450 eV in r²SCAN, 360 eV in PBEsol and 570 eV in LAK. The conductance per area, G, is averaged over the electrons' energies at 300 K, with the atoms at rest, and is summed over 519 inequivalent k-points in r²SCAN, which the program refined. With G₁ and G₂ the perfect crystals' ballistic conductances, the specific resistance is 1/G − (1/G₁ + 1/G₂)/2, a formula that takes the arriving electrons' directions to be randomised. 1 fΩ m² is 10⁻¹⁵ Ω m². In r²SCAN, PBEsol and LAK we left out the program's second self-consistent run, at 300 K and on refined k-points.", "structure_found_by": "The clean boundary is flat, ordered and at 0 K. 960 trials on interatomic potentials, ranked by the learned potential PET-MAD, proposed its forms, at the crystal's own composition. r²SCAN relaxed the best in a periodic bicrystal, whose boundaries are about 13 Å apart, and this is the lowest that ended soundly, or the simplest that ties with it. It was then set between two perfect crystals at r²SCAN's lattice, which were held at the offset of that bicrystal's grains, and r²SCAN relaxed the 20 Å between them again, in a slab with about 7 Å or more of each.", "tests": "On 15 ordered grain boundaries in 11 conductors, 25 Å of each crystal in the slab changed the resistance by at most 0.5%. Relaxing a region about 10 Å thicker around each of those boundaries changed its resistance by at most 2%. As a second code, SIESTA with TBtrans repeated 200 of our smaller ordered boundaries in PBEsol, on the same structures and by the same formula. Of those, 95 had a guest, and 183 were drawn at random. It gave no result on 2 more. Our DFT code's whole resistance differed from SIESTA's by a median 1.3%, and by at most 20%.", "lab_check": "We found no usable measurement of the resistance of a boundary or fault in such a compound. On elemental metals' clean boundaries this method missed its lab check, as in earlier studies, since real polycrystals resisted up to several times as much.", "doubts": ["Some of these results are doubtful; see the notes after them."], "results": {"r²SCAN": {"specific_resistance_fOhm_m2": 4.01, "conductance_per_fOhm_m2": 0.1573, "perfect_crystal's_ballistic_conductance_per_fOhm_m2": {"lower grain": 0.419, "upper grain": 0.432}, "percent_of_channels_reflected": {"lower grain": 62.4, "upper grain": 63.6}, "percent_that_must_reflect_for_want_of_a_channel_at_the_same_wavevector_of_this_cell": {"lower grain": 12.0, "upper grain": 15.0}, "program's_estimate_of_the_k_sum's_error_in_the_conductance_percent": 0.7}, "PBEsol": {"specific_resistance_fOhm_m2": 3.81, "conductance_per_fOhm_m2": 0.1638, "perfect_crystal's_ballistic_conductance_per_fOhm_m2": {"lower grain": 0.428, "upper grain": 0.442}, "percent_of_channels_reflected": {"lower grain": 61.7, "upper grain": 63.0}, "percent_that_must_reflect_for_want_of_a_channel_at_the_same_wavevector_of_this_cell": {"lower grain": 12.0, "upper grain": 15.0}, "program's_estimate_of_the_k_sum's_error_in_the_conductance_percent": 0.7}, "LAK": {"specific_resistance_fOhm_m2": 4.31, "conductance_per_fOhm_m2": 0.1484, "perfect_crystal's_ballistic_conductance_per_fOhm_m2": {"lower grain": 0.404, "upper grain": 0.418}, "percent_of_channels_reflected": {"lower grain": 63.3, "upper grain": 64.5}, "percent_that_must_reflect_for_want_of_a_channel_at_the_same_wavevector_of_this_cell": {"lower grain": 11.0, "upper grain": 14.0}, "program's_estimate_of_the_k_sum's_error_in_the_conductance_percent": 0.7}}, "range_across_methods_as_percent_of_their_mean": 12.4, "resistivity_that_one_such_boundary_across_a_line_every_10_nm_would_add_uOhm_cm": {"r²SCAN": 40.1, "PBEsol": 38.1, "LAK": 43.1}, "copper_calculated_likewise": {"boundary": "Σ5 (210)[001] symmetric tilt boundary", "specific_resistance_fOhm_m2": {"r²SCAN": 0.142, "PBEsol": 0.14, "LAK": 0.146}, "this_boundary's_over_that": {"r²SCAN": 28, "PBEsol": 27, "LAK": 30}}, "the_boundary": {"about": "In r²SCAN, for the clean boundary in the periodic bicrystal. A bond joins unlike atoms within 3.22 Å. An atom is disturbed if its neighbours lie, as a root mean square, over a tenth of the shortest bond from their places in either grain.", "lattice_constants_A": [2.979, 2.979, 2.979], "energy_J_m2": 1.552, "excess_volume_A3_per_A2": 0.42, "repeat's_area_A2": 51.0, "the_boundary's_plane_is": "no mirror or glide plane", "disturbed_atoms_per_nm2": 37.3, "net_bonds_missing_per_nm2": 19.6, "shortest_distances_A": {"bicrystal": {"Al–Al": 2.39, "Al–Rh": 2.37, "Rh–Rh": 2.84}, "bulk": {"Al–Al": 2.98, "Al–Rh": 2.58, "Rh–Rh": 2.98}}}, "its_electrons": {"method": "r²SCAN", "percent_reflected_at_0.15_eV_below_the_Fermi_level_at_it_and_0.15_eV_above": [58, 63, 64]}, "structure": {"repeat_in_the_plane_A": [[4.2123, 0.0, 0.0], [2.1061, 12.0989, 0.0]], "lower_crystal": {"fills_the_heights_below_A": 3.938, "vectors_A": [[4.2123, 0.0, 0.0], [-2.1061, 12.0989, 0.0], [0.0, -2.9331, 0.5185]], "atoms_A": [["Rh", 0.0, 0.0, 7.179], ["Al", 0.0, -1.1, 9.512]]}, "atoms_between_A": [["Rh", 2.106, 5.496, 4.07], ["Al", 4.212, 4.028, 4.327], ["Rh", 2.106, 2.565, 4.593], ["Al", 4.212, 1.103, 4.846], ["Rh", 4.212, 11.738, 5.104], ["Al", 2.106, 10.278, 5.359], ["Rh", 4.212, 8.808, 5.603], ["Al", 2.106, 7.331, 5.874], ["Rh", 4.212, 5.855, 6.131], ["Al", 2.106, 4.383, 6.424], ["Rh", 4.212, 2.923, 6.661], ["Al", 2.106, 1.465, 6.947], ["Rh", 0.0, 0.006, 7.172], ["Al", 4.212, 10.659, 7.451], ["Rh", 2.106, 9.182, 7.662], ["Al", 4.212, 7.727, 7.901], ["Rh", 2.106, 6.232, 8.173], ["Al", 4.212, 4.727, 8.497], ["Rh", 2.106, 3.283, 8.742], ["Al", 4.212, 1.821, 9.039], ["Rh", 2.106, 0.374, 9.256], ["Al", 2.106, 11.017, 9.541], ["Rh", 4.212, 9.544, 9.722], ["Al", 2.106, 8.088, 10.004], ["Rh", 4.212, 6.644, 10.145], ["Al", 2.106, 5.12, 10.54], ["Rh", 4.212, 3.622, 10.8], ["Rh", 4.212, 0.725, 11.314], ["Al", 2.106, 2.155, 11.461], ["Al", 4.212, 11.384, 11.699], ["Rh", 2.106, 9.915, 11.783], ["Al", 4.212, 8.462, 12.09], ["Rh", 2.106, 7.042, 12.269], ["Al", 4.212, 5.643, 12.292], ["Rh", 2.106, 4.17, 12.895], ["Al", 2.106, 11.634, 13.589], ["Rh", 4.212, 2.057, 13.821], ["Rh", 4.212, 7.15, 14.319], ["Al", 4.212, 4.48, 14.38], ["Al", 4.212, 9.754, 14.495], ["Rh", 2.106, 0.182, 14.847], ["Al", 2.106, 2.74, 15.044], ["Al", 2.106, 7.941, 15.409], ["Rh", 2.106, 5.362, 15.492], ["Rh", 2.106, 10.482, 15.879], ["Al", 4.212, 0.965, 16.11], ["Rh", 4.212, 3.485, 16.534], ["Al", 4.212, 6.138, 16.674], ["Rh", 4.212, 8.686, 16.89], ["Al", 4.212, 11.252, 17.143], ["Rh", 2.106, 1.704, 17.481], ["Al", 2.106, 4.282, 17.726], ["Rh", 2.106, 6.871, 17.979], ["Al", 2.106, 9.415, 18.178], ["Rh", 2.106, 11.987, 18.504], ["Al", 4.212, 2.426, 18.792], ["Rh", 4.212, 5.025, 19.031], ["Al", 4.212, 7.604, 19.234], ["Rh", 4.212, 10.158, 19.506], ["Al", 2.106, 0.621, 19.78], ["Rh", 2.106, 3.199, 20.073], ["Al", 2.106, 5.777, 20.293], ["Rh", 2.106, 8.339, 20.553], ["Al", 2.106, 10.896, 20.808], ["Rh", 4.212, 1.366, 21.107], ["Al", 4.212, 3.942, 21.349], ["Rh", 4.212, 6.512, 21.596], ["Al", 4.212, 9.073, 21.845], ["Rh", 4.212, 11.635, 22.116], ["Al", 2.106, 2.107, 22.387], ["Rh", 2.106, 4.684, 22.642], ["Al", 2.106, 7.249, 22.894], ["Rh", 2.106, 9.807, 23.144], ["Al", 4.212, 0.274, 23.427]], "upper_crystal": {"fills_the_heights_above_A": 23.544, "vectors_A": [[-4.2123, 0.0, 0.0], [-2.1061, -12.0989, 0.0], [0.0, 5.1329, 0.5185]], "atoms_A": [["Rh", 2.106, 6.888, 17.97], ["Al", 2.106, 5.788, 20.304]]}}, "notes_on_the_results": {"doubts": ["In the transmission's longer slab r²SCAN leaves a force of 0.12 eV/Å on a relaxed atom."]}, "run_times": ["r²SCAN relaxation between two leads, in our DFT code (128 atoms): 68 s on 32 vCPUs (AMD EPYC).", "r²SCAN transmission in our DFT code (190 atoms): 1,821 s on 32 vCPUs (AMD EPYC).", "PBEsol transmission in our DFT code (190 atoms): 4,435 s on 32 vCPUs (Intel Xeon).", "LAK transmission in our DFT code (190 atoms): 2,766 s on 32 vCPUs (AMD EPYC)."]}